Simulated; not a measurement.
{"formula": "Na2CdSnS4", "space_group": "I-4", "property": "refractive index and optical absorption", "method": {"name": "r²SCAN+rVV10 by independent particles, moved to HSE06's gap, without excitons, local fields, phonons or spin–orbit coupling", "program": "dft", "known_error": "In our tests on 54 crystals with direct gaps over 1.2 eV, it missed the refractive index measured below the gap by 3% on average, while Abbe numbers were about a quarter too high, and absorption near the edge was often only half the measured."}, "notes": ["The onsets share the error of HSE06's gap. In our tests on 150 semiconductors to which it gave 1 to 4 eV, HSE06 missed the measured gap by 0.3 eV on average, and was up to about 1 eV too narrow in ionic ones.", "The remaining notes are on the crystal's structure and ground state.", "The gap in r²SCAN+rVV10 is typically 20 to 30% too narrow, by our tests."], "values": {"refractive_index_at_long_wavelengths": 2.1, "electronic_permittivity": 4.42, "refractive_index_at_589_nm": 2.21, "refractive_index_at_589_nm_by_polarisation": {"across c": 2.23, "along c": 2.17}, "birefringence_at_long_wavelengths": 0.065, "birefringence_at_589_nm": 0.059, "abbe_number": 13, "onset_of_direct_absorption_at_1_per_μm_eV": 3.05, "onset_above_band_gap_eV": 0.08, "onset_of_direct_absorption_at_10_per_μm_eV": 3.82, "direct_absorption_at_589_nm_per_μm": 0, "efficiency_of_an_ideal_solar_cell_0.5_μm_thick_by_direct_absorption_percent": 4.0}, "structure": {"cell": {"a": 6.538, "c": 9.685}, "sites": [["Na", "2a", 0, 0, 0], ["Na", "2c", 0, 0.5, 0.25], ["Cd", "2b", 0, 0, 0.5], ["Sn", "2d", 0, 0.5, 0.75], ["S", "8g", 0.2122, 0.2657, 0.6243]], "relaxed_in": "r²SCAN+rVV10", "starting_structure": "a calculated one from the Materials Project"}, "ground_state": {"method": "r²SCAN+rVV10", "program": "dft", "energy_above_hull_meV_per_atom": 49, "magnetic_order": "none"}, "notes_on_the_results": {"notes": ["Every transition is moved up by 0.60 eV, which makes the least direct gap 2.97 eV, as in HSE06. That is also its band gap.", "The transition across r²SCAN+rVV10's least direct gap, at Γ, is allowed: its Kane energy 2|p|²/m is 2.21 eV, as a mean over polarisations (0.00 across c and 6.6 along c).", "Some polarisation reaches 1 per μm at 2.98 eV, and at 3.36 eV all of them do, a spread of 0.38 eV. By axis, it is first reached at 3.35 eV across c and 2.98 eV along c.", "Up to 10 eV, the mean ε₂, smoothed, has 5 peaks, of which the lowest in energy and the most prominent are 3.2 at 4.2 eV, 5.6 at 5.6 eV, 7.0 at 6.1 eV and 6.4 at 7.6 eV.", "Sunlight (AM1.5G) offers 2.0 mA/cm² above the band gap of 2.97 eV, of which a film 500 nm thick on a mirror, with no reflection at its front, absorbs 1.6. With only the radiative loss of a perfect absorber with that gap, a film's efficiency would be 4.0%.", "The remaining notes are on the crystal's structure and ground state.", "The crystal's relaxation began in space group C2 with 8 atoms in the primitive cell, and ended within 0.03 Å of the higher symmetry of space group I-4."]}, "run_times": {"this_property": ["HSE06 single point with band energies (8 atoms, 48 k-points, bands at 3 k-points): 22 s on 16 vCPUs (Intel Xeon).", "r²SCAN+rVV10 single point with independent-particle optics, 2 runs (8 atoms, 72 k-points): 32 s (1 k-point for the optics, 15 empty bands) and 3.9 min (38 empty bands) on 4 vCPUs (AMD EPYC).", "Together these used 24 vCPU-minutes."]}}